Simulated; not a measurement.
{"formula": "SrCaAu4", "space_group": "Immm", "property": "optical response and colour of a metal", "method": {"name": "r²SCAN", "program": "dft", "known_error": "In our tests on 21 metals, its reflectance near 633 nm missed the measured one by 4 percentage points in the median, but by 19 to 28 in copper, TiN and AuAl₂, and in an earlier test by 38 in VN."}, "notes": ["The spectrum is that of independent particles, without local fields or spin–orbit coupling. The free electrons' damping isn't calculated, but taken as 0.1 eV. The transitions between bands are smeared by 0.1 eV, and their lifetimes, which would smooth peaks and dips, are left out.", "A reflectance is a flat surface's at normal incidence, and the colour is that of its mirror reflection in daylight. They and ε are means over polarisations. The film is free-standing and has that mean ε, and the sunlight is AM1.5G. The sphere is far smaller than the wavelength, and a value for a range is a mean over photon energy. The dip is the lowest clear local minimum from 390 to 750 nm, and its place is only rough.", "r²SCAN puts the filled d bands of Au too high, so any transitions from them begin too low, in a true metal by some tenths of an eV.", "The lowest plasmon is taken as the first energy at which ε₁ rises through zero with an ε₂ under 2, or under 5 if that zero is sharp. The strongest peak of energy loss can lie far higher. Over 8 eV ε₁ often grazes zero, so the plasmon can be many eV wide, and another zero could have counted. Its energy hasn't been tested against measurement."], "structure": {"cell": {"a": 4.587, "b": 7.494, "c": 8.386}, "sites": [["Sr", "2a", 0, 0, 0], ["Ca", "2d", 0.5, 0, 0.5], ["Au", "8l", 0, 0.2265, 0.3369]], "relaxed_in": "r²SCAN", "starting_structure": "a calculated one from the Alexandria database"}, "values": {"unscreened_plasma_energy_of_free_electrons_eV": 5.2, "least_unscreened_plasma_energy_over_polarisations_eV": 4.25, "polarisation_of_plasmon_and_onset": "along c", "lowest_plasmon_eV": 8.12, "interband_onset_eV": null, "reflectance_percent": {"450 nm": 45, "550 nm": 50, "633 nm": 45, "650 nm": 44}, "permittivity_at_633_nm": {"ε1": -3.2, "ε2": 13}, "dip_in_reflectance": {"wavelength_nm": 400, "reflectance_percent": 36}, "interband_ε2": {"0.5 eV": 22, "0.75 eV": 12, "1 eV": 5.7, "1.25 eV": 6.0, "1.5 eV": 9.2, "2 eV": 12, "3 eV": 7.4, "5 eV": 4.7}, "plasmonic_quality_−ε1/ε2_at_633_nm": 0.24, "colour_CIELAB": {"L*": 76, "a*": -7, "b*": 4, "C*": 8}, "sunlight_absorbed_by_an_opaque_piece_percent": 44, "daylight_through_a_10_nm_film_percent": 42, "width_of_hyperbolic_range_eV": 0.25, "absorption_of_a_small_sphere_in_water_um2_per_um3": {"400 to 700 nm": 23, "700 to 1350 nm": 13}, "mean_interband_ε2_from_800_to_2500_nm": 9.5}, "ground_state": {"method": "r²SCAN", "program": "dft", "energy_above_hull_meV_per_atom": 15, "magnetic_order": "none"}, "notes_on_the_results": {"notes": ["The free electrons' plasma energy is 5.20 eV (5.4 along a, 4.3 along b and 5.8 along c). The plasmon is given for light polarised along c, where the crystal conducts best. That polarisation's ε₁ first rises through zero at 3.24 eV, but with an ε₂ of 5.6 that is too damped to count as a plasmon. The lowest zero that is sharp, or has little loss, is the plasmon at 8.12 eV.", "Up to 8 eV, the mean ε₂ of the transitions between bands has a local peak of 14 at 1.9 eV. For light polarised along c, the ε₂ of the transitions between bands is already over 1 at 0.3 eV, the lowest energy that is looked at, so no onset is given. A clear window, in which it stays under 1 just above the plasmon, is looked for only where the plasmon lies under 5 eV.", "At 633 nm, by axis, ε is −3.2 + 20i along a, 3.9 + 1.9i along b and −10 + 17i along c. Depending on the polarisation, it reflects 57% along a, 13% along b and 65% along c, a contrast of 52 points.", "Between 0.5 and 5 eV, a small sphere of it in water absorbs with its most prominent peak at 1.42 eV, where its cross-section for each volume is 27 μm² per μm³ and ε is −3.3 + 3.1i for the polarisation that absorbs most. By 5 eV that cross-section has risen further, to 92. The sphere's plasmon needs ε₁ near −3.5 and a small ε₂.", "From 2.37 eV to 2.62 eV the crystal is hyperbolic: ε₁ is negative for one polarisation and positive for another, and in both larger in size than ε₂. The loss matters least at 2.52 eV, where ε is −5.5 + 8.2i along a, 10 + 7.0i along b and −6.9 + 6.3i along c. Its lower end is set by the negative ε₁, and just beyond it ε is −8.7 + 8.7i along c. Its upper end is set by the positive ε₁, and just beyond it ε is 9.6 + 9.7i along b.", "The remaining notes are on the crystal's structure and ground state.", "Another structure of this formula, one built by analogy with a form of BaCaAu₄, in space group P6/mmm, lies 10 meV per atom below the crystal."]}, "run_times": {"this_property": ["r²SCAN single point with independent-particle optics (6 atoms, 500 k-points, 250-point k-mesh for the optics, 101 bands, k·p interpolation between the k-points): 69 s on 4 vCPUs (AMD EPYC)."]}}